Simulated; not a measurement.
{"formula": "LaPS", "space_group": "Pnma", "property": "lattice thermal conductivity", "of": {"temperature_K": 600}, "method": {"name": "the phonons' Boltzmann equation with three-phonon, four-phonon and isotope scattering but none by electrons, and wave-like tunnelling between branches, on forces from r²SCAN", "program": "The DFT code, phono3py 4.13 and FourPhonon 1.3, with our own scripts for the force constants", "known_error": "In our test of r²SCAN near 300 K on 44 crystals that are bonded in three dimensions, it lay typically 13% above single crystals' measured values and 50% above polycrystals', and one in ten was off by a factor of 2. None of those was a metal or a magnet, or held hydrogen."}, "notes": ["The crystal is taken as perfectly ordered, and any mixing of its elements on one kind of site, as in a solid solution, would usually lower the conductivity, and greatly if their masses differ widely.", "The conductivity is a mean over directions, for the perfect lattice as it is at 0 K, whether or not that survives to this temperature.", "The force constants were fitted to the forces in 118 randomly displaced supercells, without the long-range forces of Born charges, which need a gap.", "In r²SCAN the crystal has no gap, or one of under 0.1 eV. Heat that electrons carry, which is most of a good metal's, is left out, and so is their scattering of phonons. In our test, InAs, InSb and black phosphorus, whose calculated gaps are under 0.1 eV, came within 13% of their measured conductivities. Cu, TiC and θ-TaN came within 15% of the lattice's part in published calculations that have that scattering, but W was 4 times as high. Al was about 2 to 3.5 times as high as published even without it. TiN, HfN, TaC and NbC, which were checked for their high values, were 4 to 9 times as high as published lattice parts.", "The strongest bonds set the cubic forces' share, which says little of a loosely held atom.", "The carriers' medians are weighted by the heat that each mode carries, and that of the free path needn't be the product of the other two. These medians follow whichever modes still carry the heat, so more scattering can raise them.", "The carriers' speed along a direction is only its part that way, and the figures that name no direction are of the mean.", "Branches are counted from the lowest at each wavevector.", "The phonons' mesh has 765 wavevectors, and a listed mode's share of the heat is that of all its equivalent wavevectors together. The modes nearest Γ also stand for the longer waves that the mesh misses, so their shares, and those of the lowest frequencies, depend on the mesh.", "Tunnelling between branches is in the conductivity, and is left out of the shares of the heat and of the medians.", "The heat capacity and the diffusivity too are the vibrations' alone.", "The supercells' electrons are smeared by 0.2 eV, which weakens any anomaly that comes from the Fermi surface.", "Wavevectors q are in the reciprocal axes of the conventional cell.", "The remaining notes are on the crystal's structure and ground state.", "A crystal with this formula and space group has been made, but this one began from another, predicted structure, and needn't have the same arrangement of atoms."], "caution": "The crystal's structure or ground state is in some doubt; see the notes after the results.", "values": {"conductivity_W_per_m_K": 3.2, "conductivity_by_axis_W_per_m_K": {"a": 1.7, "b": 4.7, "c": 3.4}, "isotopically_pure_conductivity_W_per_m_K": 3.3, "conductivity_in_100_nm_grains_W_per_m_K": 2.6, "conductivity_by_axis_within_one_100_nm_grain_W_per_m_K": {"a": 1.2, "b": 3.9, "c": 2.7}, "frequency_below_which_heat_is_carried_in_100_nm_grains_cm-1": {"50%": 86, "90%": 230}, "percent_of_heat_by_the_lowest_three_branches_in_100_nm_grains": 32, "lattice_thermal_diffusivity_mm2_per_s": 1.8, "isochoric_heat_capacity_MJ_per_m3_K": 1.77, "heat_carriers": {"median_free_path_nm": 13, "median_speed_km_per_s": 2.7, "median_lifetime_ps": 5.0, "percent_of_heat_capacity_that_carries_half_the_heat": 2.5}, "heat_carriers_along_the_best_direction": {"median_speed_km_per_s": 2.3, "median_lifetime_ps": 4.0, "percent_of_heat_capacity_that_carries_half_the_heat": 2.7}, "heat_carriers_along_the_worst_direction": {"median_speed_km_per_s": 2.1, "median_lifetime_ps": 8.1, "percent_of_heat_capacity_that_carries_half_the_heat": 0.3}, "frequency_below_which_heat_is_carried_cm-1": {"50%": 74, "90%": 185}, "percent_of_heat_by_frequency_cm-1": {"0 to 50": 32, "50 to 100": 35, "100 to 150": 16, "150 to 200": 8, "200 to 250": 3, "250 to 300": 5, "over 300": 1}, "percent_of_heat_by_branch": {"1": 15, "2": 13, "3": 12, "4": 6, "5": 11, "6": 4, "7 to 36": 39}, "modes_that_carry_the_most_heat": [{"branch": 3, "at": "q = (0, 0, 1/15)", "equivalent_wavevectors": 2, "frequency_cm-1": 29, "speed_km_per_s": 5.2, "lifetime_ps": 42, "percent_of_heat": 2.6}, {"branch": 1, "at": "q = (0, 1/17, 0)", "equivalent_wavevectors": 2, "frequency_cm-1": 14, "speed_km_per_s": 2.8, "lifetime_ps": 110, "percent_of_heat": 1.7}, {"branch": 2, "at": "q = (1/3, 0, 0)", "equivalent_wavevectors": 2, "frequency_cm-1": 18, "speed_km_per_s": 2.8, "lifetime_ps": 67, "percent_of_heat": 1.6}, {"branch": 3, "at": "q = (0, 1/17, 0)", "equivalent_wavevectors": 2, "frequency_cm-1": 29, "speed_km_per_s": 5.6, "lifetime_ps": 24, "percent_of_heat": 1.6}, {"branch": 5, "at": "q = (1/3, 1/17, 1/15)", "equivalent_wavevectors": 8, "frequency_cm-1": 52, "speed_km_per_s": 4.9, "lifetime_ps": 7.5, "percent_of_heat": 1.4}, {"branch": 1, "at": "q = (1/3, 0, 1/15)", "equivalent_wavevectors": 4, "frequency_cm-1": 24, "speed_km_per_s": 2.9, "lifetime_ps": 37, "percent_of_heat": 1.4}, {"branch": 5, "at": "q = (1/3, 1/17, 0)", "equivalent_wavevectors": 4, "frequency_cm-1": 42, "speed_km_per_s": 4.3, "lifetime_ps": 17, "percent_of_heat": 1.3}, {"branch": 1, "at": "q = (0, 1/17, 1/15)", "equivalent_wavevectors": 4, "frequency_cm-1": 21, "speed_km_per_s": 2.8, "lifetime_ps": 39, "percent_of_heat": 1.2}], "heat_capacity_weighted_anharmonic_linewidth_percent_of_frequency": 2.8, "cubic_forces_at_classical_thermal_displacements_percent_of_harmonic": 24, "four_phonon_percent_of_heat_carrying_phonons_scattering": 8, "tunnelling_percent_of_conductivity": 5}, "structure": {"cell": {"a": 17.561, "b": 3.849, "c": 4.075}, "sites": [["La", "4c", 0.1427, 0.25, 0.2129], ["P", "4c", 0.0042, 0.25, 0.67], ["S", "4c", 0.3143, 0.25, 0.2162]], "relaxed_in": "r²SCAN", "starting_structure": "a guess, made by putting other elements into another crystal's structure, and relaxing or resizing it with learned potentials"}, "ground_state": {"method": "r²SCAN", "program": "dft", "energy_above_hull_meV_per_atom": 62, "magnetic_order": "none"}, "notes_on_the_results": {"notes": ["The conductivity would be 10% higher without four-phonon scattering, and 2% lower in the relaxation-time approximation.", "Our own correction for the longest sound waves, which phono3py's mesh samples poorly, gives 9% of the conductivity.", "The grains' walls are taken to scatter every phonon. The conductivity in grains includes 0.17 W/(m K) of tunnelling, which was calculated again with the walls' scattering added to the modes' widths. The values by axis within one grain include tunnelling.", "Tunnelling isn't calculated again for the mean values without four-phonon scattering and with one isotope of each element, but is held at 0.17 W/(m K).", "By the fitted force constants, the lowest optical mode at Γ is 46 cm⁻¹, moving the atoms mostly along c, with 80% of its kinetic energy on La and 19% on S; and the lowest mode of the waves that double the cell, at q = (1/2, 0, 0), is 26 cm⁻¹, moving the atoms mostly along c, with 71% of its kinetic energy on La, 16% on S and 13% on P. Under 40 cm⁻¹ the fit can be off by tens of cm⁻¹, and can hide a weak instability. A mode can be low because its atoms are heavy, so these shares needn't show which atom is held most loosely.", "A separate calculation of its harmonic spectrum, by frozen waves, found no imaginary mode at its own wavevectors.", "The remaining notes are on the crystal's structure and ground state.", "The crystal lies 62 meV per atom above another structure of this formula, one from the Materials Project in space group Pnma too but with its atoms arranged differently.", "The ground state's bands, in r²SCAN, touch or overlap only slightly, and that functional can close a real gap."]}, "run_times": {"this_property": ["Drawing of randomly displaced supercells: 1 s on 4 vCPUs (Intel Xeon).", "r²SCAN single point, 122 runs: from 22 s (36 atoms, 30 k-points) to 2.1 min (60 atoms, 32 k-points) on 16 vCPUs, summing to 2.1 h.", "phono3py and FourPhonon, phonon Boltzmann transport with three-phonon scattering and randomly sampled four-phonon processes, after a fit of force constants to given forces (12 atoms, 765 three-phonon q-points): 4.0 min on 16 vCPUs (AMD EPYC).", "Together these used 35 vCPU-hours."]}}